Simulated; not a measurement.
{"material": "Fd-3m PrMg₂(110) on Pm-3m FeNi₃(110)", "family": "joints between two conductors", "design": {"substrate": "FeNi3", "film": "PrMg2", "fit": 1}, "method": "One abrupt interface between two stoichiometric slabs in vacuum, at 0 K, with the film strained to the substrate. Indices are on the axes of each space group's standard setting. Each crystal was relaxed beforehand in r²SCAN+rVV10 in VASP. The learned potential PET-MAD ranked its faces and endings, and with D3 chose the arrangement, and but for magnetic metals and some other magnets set the film's thinning and inner displacements and each slab's far face, which DFT holds as they are. r²SCAN+rVV10 in our DFT code (PAW, 480 eV, dipole correction) relaxed up to 6 Å on each side of the interface, and the same atoms of each slab alone, for up to three pairs of endings. The values are those of the pair with the highest work of separation less the cost of its two cuts, which is the potential's less what the bare slabs gain in DFT.", "check_against_measurements": {"summary": "The works were compared with published values for 30 pairs. The 6 pairs of solid elements, whose values rest on estimated surface energies, were 0.27 J/m² off (root mean square), but the 24 of a metal on a carbide, nitride or boride, mostly measured as liquid drops and then raised by 28% (the median by which the solid metals' calculated surface energies exceed their liquids' measured surface tensions), were 1.3 J/m² too high on average, and their differences hardly beat predicting none (1.15 against 1.26 J/m²). The work functions of 41 faces, nearly all of elements, were 0.31 eV off, and 0.11 eV too low on average. Works between other compounds, and the distance, are unchecked. About a fifth of the library was added after this comparison: most of its magnets, ordered alloys and semimetals, every crystal of over 24 atoms, and those with Pr, Nd or a noble gas.", "properties": {"work of separation": {"bar": "missed, with an error in a change of 1.18 J/m², against a bar of 0.45 and 1.44 for predicting no change", "least_change_taken_as_resolved": "1.45 J/m²"}, "contact potential": {"bar": "missed, with an error in a change of 0.41 eV, against a bar of 0.30 and 0.82 for predicting no change", "least_change_taken_as_resolved": "0.45 eV"}}}, "warnings": ["The 4f electrons of Pr are held in the core, as for a trivalent atom, by pslibrary's PAW files with an added f projector that was set by agreement with VASP.", "Nothing tests how far the two crystals would react in time, or whether this interface could be grown. Other faces, endings or oxygen contents can give very different values."], "substrate": {"formula": "FeNi3", "space_group": "Pm-3m", "lattice_lengths_A": [3.505, 3.505, 3.505], "face": "(110)", "cells_in_the_ending": 1, "outer_planes_before_relaxing": "Ni₂, FeNi at 1.2 Å, Ni₂ at 2.5 Å", "on_the_relaxed_bare_face": "each element's outermost atom lies at a depth of 0.0 Å for Ni and 1.1 Å for Fe", "bare_work_function_eV": 4.43}, "film": {"formula": "PrMg2", "space_group": "Fd-3m", "lattice_lengths_A": [8.689, 8.689, 8.689], "face": "(110)", "cells_in_the_ending": 1, "outer_planes_before_relaxing": "Pr₂Mg₂, Mg₂ at 1.5 Å", "on_the_relaxed_bare_face": "each element's outermost atom lies at a depth of 0.0 Å for Mg and 0.1 Å for Pr", "note": "The lattice lengths are the unstrained crystal's, and the bare levels the strained film's.", "bare_work_function_eV": 3.23}, "fit": "1 cell of PrMg₂(110) on 3 of FeNi₃(110), with [1-10] along [1-11], in 52.1 Å² and 84 atoms; the film is strained by −1.2% and −1.2% in the plane and +1.0% along its normal", "values": {"work_of_separation_J_per_m2": 3.39, "shortest_distance_across_A": 2.47, "contact_potential_eV": -1.2}, "standard_errors": {"work_of_separation_J_per_m2": 0.1, "contact_potential_eV": 0.22, "shortest_distance_across_A": 0.06}, "definitions": {"work_of_separation_J_per_m2": "The energy to part the interface into two relaxed slabs, with the film still strained.", "shortest_distance_across_A": "The shortest distance between an atom of the substrate and one of the film.", "contact_potential_eV": "The film's work function less the substrate's, on the bare faces that join.", "standard_errors": "Rough allowances for tied endings, a field in a slab, charge in r²SCAN's bands or a semimetal's gap on the k-mesh. They aren't statistical, and leave out the method's own error."}, "search": ["the learned potential PET-MAD, with D3's dispersion, relaxed 48 placings of 6 pairs of endings, and has a work of separation of 3.69 J/m² for this one", "FeNi₃ ends, before relaxing and in one cell of its face, in Ni₂, FeNi at 1.2 Å, Ni₂ at 2.5 Å", "PrMg₂ ends, before relaxing and in one cell of its face, in Pr₂Mg₂, Mg₂ at 1.5 Å", "the potential has no spin, and was given Cr in place of Fe and La in place of Pr", "in the search, ferromagnetic FeNi₃ kept its bulk's structure throughout"], "other_endings": ["in the same DFT with PrMg₂ ending in Mg, Pr₂Mg₂ at 1.5 Å (the cut goes through a plane of Mg₂, and leaves it partly filled, with Mg), which ranks 0.09 J/m² behind: contact potential −0.83 eV and work of separation 3.30 J/m², with a bare work function of 3.60 eV for PrMg₂ and Mg–Ni nearest across (its joined cell's furthest atom, of Mg, moved 0.72 Å)", "in the same DFT with PrMg₂ ending in Mg₂, Pr₂Mg₂ at 1.5 Å, which ranks 0.20 J/m² behind: contact potential −0.77 eV and work of separation 3.19 J/m², with a bare work function of 3.66 eV for PrMg₂ and Mg–Ni nearest across (its joined cell's furthest atom, of Mg, moved 0.69 Å)", "another pair of endings ties with the first, in this ranking or in the potential's alone, so its values could have come first"], "bonding": "shortest distance across 2.47 Å (Mg–Ni, the film's atom first); contacts within 1.17 times their covalent radii and 0.7 Å of both atoms' shortest: Mg–Ni 13.4 per nm² at 2.47–2.80 Å, Pr–Ni 19.2 per nm² at 2.68–3.03 Å", "structure": {"cell_A": [[3.505, 4.956, 0.0], [-7.009, 4.956, 0.0], [0.0, 0.0, 38.4]], "symbols": "Fe Ni Ni Ni Fe Ni Ni Ni Fe Ni Ni Ni Fe Ni Ni Ni Fe Ni Ni Ni Fe Ni Ni Ni Fe Ni Ni Ni Fe Ni Ni Ni Fe Ni Ni Ni Fe Ni Ni Ni Fe Ni Ni Ni Fe Ni Ni Ni Fe Ni Ni Ni Fe Ni Ni Ni Fe Ni Ni Ni Mg Mg Pr Pr Mg Mg Mg Mg Pr Pr Mg Mg Mg Mg Pr Pr Mg Mg Mg Mg Pr Pr Mg Mg", "substrate_atoms": 60, "positions_from_the_learned_potential_A": [[-3.5, 7.43, 7.35], [3.5, 4.96, 7.35], [-5.26, 3.72, 8.59], [-1.75, 6.2, 8.59], [-3.5, 4.96, 9.83], [-3.5, 7.43, 9.83], [-1.75, 6.2, 11.07], [-5.26, 3.72, 11.07], [-3.5, 7.43, 12.31], [-3.5, 4.96, 12.31], [-1.75, 8.67, 13.55], [-1.75, 6.2, 13.55], [-3.5, 4.96, 14.79], [-3.5, 7.43, 14.79], [-1.75, 6.2, 16.02], [-5.26, 3.72, 16.02], [-3.5, 7.43, 17.26], [-3.5, 4.96, 17.26], [-5.26, 3.72, 18.5], [-1.75, 6.2, 18.5], [-0.0, 2.48, 7.35], [0.0, 4.96, 7.35], [1.75, 3.72, 8.59], [-5.26, 6.2, 8.59], [0.0, 0.0, 9.83], [-0.0, 2.48, 9.83], [-5.26, 6.2, 11.07], [1.75, 3.72, 11.07], [0.0, 2.48, 12.31], [0.0, 0.0, 12.31], [1.75, 3.72, 13.55], [-5.26, 6.2, 13.55], [0.0, 0.0, 14.79], [0.0, 2.48, 14.79], [-5.26, 6.2, 16.02], [1.75, 3.72, 16.02], [-0.0, 2.48, 17.26], [0.0, 0.0, 17.26], [1.75, 3.72, 18.5], [-5.26, 6.2, 18.5], [0.0, 7.43, 7.35], [-3.5, 4.96, 7.35], [-1.75, 3.72, 8.59], [-1.75, 1.24, 8.59], [-0.0, 4.96, 9.83], [0.0, 7.43, 9.83], [-1.75, 1.24, 11.07], [-1.75, 3.72, 11.07], [-0.0, 7.43, 12.31], [-0.0, 4.96, 12.31], [-1.75, 3.72, 13.55], [-1.75, 1.24, 13.55], [-0.0, 4.96, 14.79], [-0.0, 7.43, 14.79], [-1.75, 1.24, 16.02], [-1.75, 3.72, 16.02], [0.0, 7.43, 17.26], [-0.0, 4.96, 17.26], [-1.75, 3.72, 18.5], [-1.75, 1.24, 18.5], [-0.79, 2.42, 31.05], [-2.73, 7.52, 31.05], [-5.28, 5.62, 29.53], [1.77, 4.33, 29.53], [-3.5, 2.49, 29.56], [-1.76, 4.97, 29.56], [-2.64, 7.46, 28.0], [-0.86, 2.48, 28.0], [-0.01, 5.61, 26.46], [-3.5, 4.35, 26.46], [1.75, 2.5, 26.44], [0.0, 0.02, 26.44], [-0.88, 2.5, 24.88], [-2.62, 7.44, 24.89], [-5.31, 5.61, 23.39], [1.8, 4.34, 23.38], [-3.5, 2.49, 23.39], [-1.76, 4.97, 23.38], [-2.52, 7.5, 21.6], [-0.98, 2.44, 21.59], [0.04, 5.47, 20.28], [-3.54, 4.47, 20.27], [1.75, 2.49, 20.61], [-0.0, 0.01, 20.06]], "relaxed_positions_A": [[-3.5, 7.43, 7.35], [3.5, 4.96, 7.35], [-5.26, 3.72, 8.59], [-1.75, 6.2, 8.59], [-3.5, 4.96, 9.83], [-3.5, 7.43, 9.83], [-1.75, 6.2, 11.07], [-5.26, 3.72, 11.07], [-3.5, 7.43, 12.31], [-3.5, 4.96, 12.31], [-1.75, 8.67, 13.54], [-1.75, 6.2, 13.55], [-3.5, 4.94, 14.8], [-3.5, 7.43, 14.78], [-1.77, 6.19, 16.03], [-5.26, 3.7, 16.01], [-3.58, 7.42, 17.31], [-3.5, 4.9, 17.27], [-5.36, 3.64, 18.46], [-1.86, 6.21, 18.51], [0.0, 2.48, 7.35], [0.0, 4.96, 7.35], [1.75, 3.72, 8.59], [-5.26, 6.2, 8.59], [0.0, 0.0, 9.83], [0.0, 2.48, 9.83], [-5.26, 6.2, 11.07], [1.75, 3.72, 11.07], [0.0, 2.48, 12.31], [0.0, 0.0, 12.31], [1.75, 3.72, 13.54], [-5.25, 6.19, 13.54], [0.0, -0.0, 14.79], [0.0, 2.48, 14.78], [-5.25, 6.18, 15.98], [1.74, 3.73, 15.98], [0.07, 2.49, 17.31], [0.0, -0.0, 17.23], [1.75, 3.8, 18.4], [-5.26, 6.11, 18.4], [0.0, 7.43, 7.35], [-3.5, 4.96, 7.35], [-1.75, 3.72, 8.59], [-1.75, 1.24, 8.59], [0.0, 4.96, 9.83], [0.0, 7.43, 9.83], [-1.75, 1.24, 11.07], [-1.75, 3.72, 11.07], [0.0, 7.43, 12.31], [0.0, 4.96, 12.31], [-1.75, 3.72, 13.55], [-1.76, 1.24, 13.54], [-0.01, 4.97, 14.8], [-0.0, 7.43, 14.81], [-1.75, 1.25, 16.01], [-1.73, 3.71, 16.03], [0.0, 7.43, 17.37], [-0.01, 5.01, 17.27], [-1.64, 3.7, 18.51], [-1.65, 1.31, 18.46], [-0.78, 2.41, 31.03], [-2.73, 7.51, 31.03], [-5.28, 5.61, 29.51], [1.77, 4.32, 29.51], [-3.5, 2.48, 29.54], [-1.76, 4.96, 29.54], [-2.64, 7.45, 27.98], [-0.86, 2.47, 27.98], [-0.01, 5.6, 26.44], [-3.5, 4.33, 26.44], [1.75, 2.48, 26.42], [0.0, 0.01, 26.42], [-0.88, 2.49, 24.85], [-2.62, 7.43, 24.85], [-5.33, 5.61, 23.35], [1.82, 4.32, 23.34], [-3.5, 2.48, 23.36], [-1.75, 4.96, 23.35], [-2.52, 7.48, 21.6], [-0.99, 2.44, 21.6], [0.02, 5.46, 20.26], [-3.53, 4.46, 20.26], [1.75, 2.48, 20.49], [-0.0, 0.0, 20.03]], "largest_force_eV_per_A": 0.027}, "run_times": ["structure search with the learned potential PET-MAD and D3 (84 atoms): 154 s on 16 vCPUs (Intel Xeon).", "r²SCAN+rVV10 relaxation of a slab in our DFT code, 7 runs (24 to 84 atoms): 48 to 4,599 s each on 16 vCPUs (AMD EPYC, Intel Xeon).", "r²SCAN+rVV10 single point of a slab in our DFT code, 2 runs (84 atoms): 490 to 834 s each on 60 vCPUs (AMD EPYC).", "r²SCAN+rVV10 single point of a slab in our DFT code, 4 runs (24 to 60 atoms): 30 to 342 s each on 16 vCPUs (Intel Xeon).", "r²SCAN+rVV10 single point of a slab in our DFT code (84 atoms): 8,159 s on 16 vCPUs (Intel Xeon).", "a step, with no result as it stopped with an error, 4 runs: 644 to 1,621 s each on 16 vCPUs (AMD EPYC, Intel Xeon)."]}